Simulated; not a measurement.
{"conductor": "NiSi (MnP type)", "space_group": "Pnma (62)", "shape": "a free-standing (100) film with both faces ending in Si that, as cut, lies 0.87 Å above the next layer, of Ni", "atoms_in_the_bare_cut's_repeat": "Ni10Si10", "cover_on_the_upper_face": "N", "nominal_thickness_nm_at_r²SCAN's_lattice": 1.28, "series": ["The (100) films of NiSi (MnP type) with both faces ending in Si that, as cut, lies 0.87 Å above the next layer, of Ni, with N on the upper face", "Covers on the 1.28 nm (100) film of NiSi (MnP type) with both faces ending in Si that, as cut, lies 0.87 Å above the next layer, of Ni"], "about": "The ballistic conductance counts the channels that are open along the current, with the atoms at rest. It's the most that this perfect periodic structure could pass, with ideal contacts, and isn't a resistivity: a real line conducts far less once it's longer than a mean free path, and roughness can scatter its surface's states most.", "method": "Plane-wave PAW DFT in VASP, in r²SCAN, PBEsol and RPBE, at 450 eV, with the datasets N, Si and Ni, about 13 Å of vacuum and no dipole correction. The structure is r²SCAN's, and in PBEsol and RPBE it's scaled evenly to that method's own bulk volume, without being relaxed again. The self-consistent run, which gives the work function, has a Gaussian smearing of 0.06 eV, and k-points that span 60 Å or more. In its fixed potential we took the bands and their slopes at 126 k-points in r²SCAN. Our own script then continued each level linearly across its cell of that mesh, found the chemical potential at 300 K, and averaged the number of open channels over the electrons' energies. The bulk's values are calculated likewise, along the same direction. The nominal thickness is that of a layer that holds the conductor's atoms at the bulk's mean volume for an atom. The adsorption energy is over the bare film and half of a molecule of N2, at 0 K and with no zero-point energy, so a negative one binds. 1 fΩ m² is 10⁻¹⁵ Ω m², and one quantum is 77.5 µS.", "structure_found_by": "It's a flat cut through the crystal. It keeps r²SCAN's bulk lattice along its plane, in the shortest repeat. PBEsol relaxed all its atoms, both as cut and from a shaken start with no symmetry. The shaken one ended no lower, to within 7 meV, so r²SCAN then relaxed the other. Longer repeats and other packings weren't searched, so it needn't be the lowest form, and a real film might reconstruct or break up. One N atom in each repeat was then set on the upper face at 6 places in turn, and the whole film was shaken and relaxed in PBEsol. Those ended up to 0.94 eV apart, and r²SCAN relaxed the lowest, in any symmetry that it nearly had and that cost it no energy. It did the same for the next that was over 0.02 eV higher, and this is the lower of the two. Other coverages, other orders and starts beneath the face weren't tried. The cover has one atom in each repeat of the bare film, or 5.4 per nm². It's perfectly ordered, so it changes the bands but scatters nothing. Its atoms lie 3.3 Å apart, in rows that are 5.6 Å apart and run at 0° to [010] and 90° to [001]. r²SCAN's relaxation has 0.1 eV of smearing, and k-points that span 40 Å or more. With those it also tried a start with parallel moments and one with mixed signs. The cell is 0.003 eV lower with moments, so it was relaxed again with them, and the other methods start from those. Each method's final run also started from larger moments, whose state is taken, with no further relaxation, if it's over 3 meV lower. Another magnetic order may be lower still.", "tests": "Our sums gave free electrons' exact conductance within 1% in one, two and three dimensions, but they can miscount at a node or a small gap, usually upwards, unless the mesh there is very fine. Several metals' bulk conductances are within about 1% of those that a second code, our DFT code, gave by another method, and CoSi's and CuAl2's within 3%. A finer mesh moved most tested bulks' by at most about 1%. In seven films, of Cu, Ru, Mo, NiAl, MoP, CoSi and NbAs, a cutoff of 600 eV, 5 Å more vacuum, denser k-points or a finer mesh for the bands moved r²SCAN's conductance by at most 1.1%, its excess energy by 0.4% and its work function by 0.03 eV (0.7%). ", "lab_check": "The conductance hasn't been checked against measurements. The work functions missed our check, on 24 clean faces of ten elements, in films of 1.5 nm or more, against Derry, Kern and Worth's recommended values (as arXiv:1902.07811 quotes them). On average r²SCAN's were 0.28 eV (5.9%) off, PBEsol's 0.20 eV (4.2%) and RPBE's 0.41 eV (8.7%), mostly too low, where our mark was 5%. Their changes between faces were 38 to 43% off, against a mark of 35%, though about 89% had the right sign.", "doubts": ["Some of these results are doubtful; see the notes after them."], "results": {"r²SCAN": {"ballistic_conductance_along": {"[010]": {"in_quanta_of_2e2_over_h_per_nm_of_width": 8.25, "per_area_of_the_cross_section_per_fOhm_m2": 0.5, "the_bulk's_per_fOhm_m2": 0.566, "over_the_bulk's": 0.882, "over_the_bare_film's": 0.969, "quanta_with_the_chemical_potential_shifted_by_eV": {"-0.2": 8.82, "-0.1": 9.36, "+0.1": 8.77, "+0.2": 8.68}, "percent_in_the_up_spin": 52, "conductivity_over_the_bulk's_if_all_states_had_one_lifetime": 0.489}, "[001]": {"in_quanta_of_2e2_over_h_per_nm_of_width": 5.0, "per_area_of_the_cross_section_per_fOhm_m2": 0.303, "the_bulk's_per_fOhm_m2": 0.502, "over_the_bulk's": 0.603, "over_the_bare_film's": 0.793, "quanta_with_the_chemical_potential_shifted_by_eV": {"-0.2": 3.81, "-0.1": 4.8, "+0.1": 5.64, "+0.2": 5.29}, "percent_in_the_up_spin": 50, "conductivity_over_the_bulk's_if_all_states_had_one_lifetime": 0.268}}, "density_of_states_at_the_chemical_potential_per_eV_and_atom_of_the_conductor": 0.41, "the_bulk's_density_of_states": 0.248, "mean_of_the_two_faces'_work_functions_eV": 5.1, "adsorption_energy_eV_per_atom": -0.32, "moments_in_the_atoms'_spheres_muB": {"least": -0.01, "most": 0.11, "sum": 0.21}}, "PBEsol": {"lengths_scaled_by": 0.9976, "ballistic_conductance_along": {"[010]": {"in_quanta_of_2e2_over_h_per_nm_of_width": 8.79, "per_area_of_the_cross_section_per_fOhm_m2": 0.534, "the_bulk's_per_fOhm_m2": 0.577, "over_the_bulk's": 0.925, "over_the_bare_film's": 1.01, "quanta_with_the_chemical_potential_shifted_by_eV": {"-0.2": 8.99, "-0.1": 9.23, "+0.1": 9.09, "+0.2": 8.87}, "conductivity_over_the_bulk's_if_all_states_had_one_lifetime": 0.487}, "[001]": {"in_quanta_of_2e2_over_h_per_nm_of_width": 5.14, "per_area_of_the_cross_section_per_fOhm_m2": 0.312, "the_bulk's_per_fOhm_m2": 0.511, "over_the_bulk's": 0.611, "over_the_bare_film's": 0.808, "quanta_with_the_chemical_potential_shifted_by_eV": {"-0.2": 3.95, "-0.1": 4.94, "+0.1": 5.8, "+0.2": 5.43}, "conductivity_over_the_bulk's_if_all_states_had_one_lifetime": 0.265}}, "density_of_states_at_the_chemical_potential_per_eV_and_atom_of_the_conductor": 0.476, "the_bulk's_density_of_states": 0.258, "mean_of_the_two_faces'_work_functions_eV": 5.06, "adsorption_energy_eV_per_atom": -0.27, "moments_in_the_atoms'_spheres_muB": "none"}, "RPBE": {"lengths_scaled_by": 1.0158, "ballistic_conductance_along": {"[010]": {"in_quanta_of_2e2_over_h_per_nm_of_width": 8.54, "per_area_of_the_cross_section_per_fOhm_m2": 0.509, "the_bulk's_per_fOhm_m2": 0.563, "over_the_bulk's": 0.904, "over_the_bare_film's": 0.986, "quanta_with_the_chemical_potential_shifted_by_eV": {"-0.2": 8.76, "-0.1": 8.55, "+0.1": 8.96, "+0.2": 8.81}, "conductivity_over_the_bulk's_if_all_states_had_one_lifetime": 0.468}, "[001]": {"in_quanta_of_2e2_over_h_per_nm_of_width": 5.03, "per_area_of_the_cross_section_per_fOhm_m2": 0.3, "the_bulk's_per_fOhm_m2": 0.49, "over_the_bulk's": 0.612, "over_the_bare_film's": 0.82, "quanta_with_the_chemical_potential_shifted_by_eV": {"-0.2": 3.95, "-0.1": 4.58, "+0.1": 5.54, "+0.2": 5.47}, "conductivity_over_the_bulk's_if_all_states_had_one_lifetime": 0.277}}, "density_of_states_at_the_chemical_potential_per_eV_and_atom_of_the_conductor": 0.504, "the_bulk's_density_of_states": 0.276, "mean_of_the_two_faces'_work_functions_eV": 4.92, "adsorption_energy_eV_per_atom": 0.17, "moments_in_the_atoms'_spheres_muB": "none"}}, "agreement_on_the_conductance_per_area": {"[010]": {"range_across_methods_as_percent_of_their_mean": 7, "it_is": "below the bulk's in every method"}, "[001]": {"range_across_methods_as_percent_of_their_mean": 4, "it_is": "below the bulk's in every method"}}, "inside_the_film": {"about": "In r²SCAN. The shares of the conductance along [010] weigh each state by its projections on the atoms' spheres, which favour d orbitals.", "layers": 20, "spacings_of_the_top_layers_in_the_bulk_and_here_A": [[0.876, 1.34], [0.08, 0.196], [0.876, 0.85]], "the_cover": {"atoms_per_nm2": 5.4, "height_over_the_conductor's_highest_atom_A": 0.35, "bonds_within_1.25_times_its_shortest_A": {"Si": [1.79, 1.79], "Ni": [1.97]}, "percent_of_the_conductance": 3.7}, "percent_of_the_conductance_by_layer_from_the_top": [["Si", 0.7], ["Ni", 13.7], ["Ni", 11.6], ["Si", 1.8], ["Si", 1.9], ["Ni", 5.4], ["Ni", 5.6], ["Si", 1.4], ["Si", 1.5], ["Ni", 5.9], ["Ni", 5.6], ["Si", 1.4], ["Si", 1.4], ["Ni", 6.8], ["Ni", 5.6], ["Si", 1.9], ["Si", 1.6], ["Ni", 9.0], ["Ni", 10.4], ["Si", 2.9]]}, "structure_in_r²SCAN": {"repeat_A": [[3.3378, 0.0, 0.0], [0.0, 5.5713, 0.0]], "currents'_directions": {"[010]": [1.0, 0.0, 0.0], "[001]": [0.0, 1.0, 0.0]}, "atoms_A": [["Si", 2.658, 5.109, 7.557], ["Ni", 2.658, 1.715, 8.376], ["Ni", 0.989, 3.825, 8.43], ["Si", 0.989, 0.514, 9.209], ["Si", 2.658, 3.286, 9.99], ["Ni", 2.658, 1.09, 10.903], ["Ni", 0.989, 4.587, 10.966], ["Si", 0.989, 2.385, 11.824], ["Si", 2.658, 5.141, 12.57], ["Ni", 2.658, 1.779, 13.428], ["Ni", 0.989, 3.865, 13.56], ["Si", 0.989, 0.498, 14.377], ["Si", 2.658, 3.252, 15.155], ["Ni", 2.658, 1.096, 15.963], ["Ni", 0.989, 4.551, 16.072], ["Si", 0.989, 2.343, 17.07], ["Si", 2.658, 5.09, 17.625], ["Ni", 2.658, 1.636, 18.475], ["Ni", 0.989, 3.923, 18.671], ["Si", -0.68, -0.102, 20.011], ["N", 0.989, 4.94, 20.362]], "their_moments_muB": [0.0, 0.0, 0.0, 0.0, 0.0, 0.0, 0.0, 0.0, 0.0, 0.0, 0.0, 0.0, 0.0, 0.01, 0.0, 0.01, 0.0, 0.06, 0.12, 0.0, 0.04]}, "notes_on_the_results": {"doubts": ["An atom moved by 1.8 Å from the bare film, so this has partly rebuilt itself, and may no longer have the named faces or the crystal's packing.", "It has moments in r²SCAN, unlike the bulk in these runs. r²SCAN tends to overestimate a metal's moments, so they may be too large or spurious.", "The methods differ by over half on the largest moment, which is part of their spread."]}, "run_times": ["r²SCAN relaxation of a bulk crystal, in VASP, 2 runs (8 atoms): 88 to 351 s each on 16 vCPUs (AMD EPYC).", "r²SCAN bands of a bulk crystal, in VASP (8 atoms): 718 s on 32 vCPUs (AMD EPYC).", "PBEsol relaxation of a bulk crystal, in VASP, which ended unfinished (8 atoms): 273 s on 16 vCPUs (AMD EPYC).", "PBEsol relaxation of a bulk crystal, in VASP (8 atoms): 122 s on 16 vCPUs (AMD EPYC).", "PBEsol bands of a bulk crystal, in VASP (8 atoms): 364 s on 32 vCPUs (AMD EPYC).", "RPBE relaxation of a bulk crystal, in VASP, which ended unfinished (8 atoms): 314 s on 16 vCPUs (AMD EPYC).", "RPBE relaxation of a bulk crystal, in VASP (8 atoms): 87 s on 16 vCPUs (AMD EPYC).", "RPBE bands of a bulk crystal, in VASP (8 atoms): 421 s on 32 vCPUs (AMD EPYC).", "PBEsol relaxation of a film, in VASP, 10 runs (20 to 21 atoms): 124 to 3,026 s each on 16 vCPUs (AMD EPYC, Intel Xeon).", "r²SCAN relaxation of a film, in VASP, 4 runs (20 to 21 atoms): 1,123 to 1,833 s each on 16 vCPUs (AMD EPYC, Intel Xeon).", "r²SCAN single point of a film, in VASP, 8 runs (20 to 21 atoms): 683 to 3,269 s each on 16 vCPUs (AMD EPYC, Intel Xeon).", "r²SCAN bands of a film, in VASP, 2 runs (20 to 21 atoms): 2,119 to 7,362 s each on 16 vCPUs (AMD EPYC, Intel Xeon).", "r²SCAN single point of a bulk crystal, in VASP (8 atoms): 217 s on 16 vCPUs (Intel Xeon).", "PBEsol bands of a film, in VASP, 2 runs (20 to 21 atoms): 1,221 to 4,332 s each on 16 vCPUs (AMD EPYC).", "PBEsol single point of a bulk crystal, in VASP (8 atoms): 86 s on 16 vCPUs (Intel Xeon).", "RPBE bands of a film, in VASP, 2 runs (20 to 21 atoms): 861 to 3,520 s each on 16 vCPUs (AMD EPYC).", "RPBE single point of a bulk crystal, in VASP (8 atoms): 93 s on 16 vCPUs (Intel Xeon).", "PBEsol relaxation of a film, in VASP, which ended unfinished, 2 runs (21 atoms): 3,560 to 4,681 s each on 16 vCPUs (AMD EPYC, Intel Xeon).", "r²SCAN relaxation of a molecule, in VASP, 2 runs (2 atoms): 21 to 35 s each on 16 vCPUs (AMD EPYC).", "r²SCAN single point of a molecule, in VASP (2 atoms): 20 s on 16 vCPUs (AMD EPYC).", "PBEsol single point of a film, in VASP, 2 runs (20 to 21 atoms): 367 to 980 s each on 16 vCPUs (Intel Xeon).", "PBEsol relaxation of a molecule, in VASP, 2 runs (2 atoms): 8 to 25 s each on 16 vCPUs (AMD EPYC, Intel Xeon).", "PBEsol single point of a molecule, in VASP (2 atoms): 11 s on 16 vCPUs (AMD EPYC).", "RPBE single point of a film, in VASP, 2 runs (20 to 21 atoms): 527 to 1,743 s each on 16 vCPUs (AMD EPYC).", "RPBE relaxation of a molecule, in VASP, 2 runs (2 atoms): 7 to 18 s each on 16 vCPUs (AMD EPYC, Intel Xeon).", "RPBE single point of a molecule, in VASP (2 atoms): 19 s on 16 vCPUs (AMD EPYC)."]}